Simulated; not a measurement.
{"formula": "LaHf2Co9", "space_group": "R-3m", "property": "orbital make-up of the electronic states", "method": {"name": "r²SCAN, with Löwdin's projections of the states", "program": "our DFT code", "known_error": "In our tests on 61 crystals, our DFT code and VASP agreed within 0.05 eV on a centre and 1 point on a share nine times in ten, but another choice of orbitals often changes a share by 10 to 60% of itself, and typically moves a centre by 0.1 eV, or by 0.3 for an early metal's d and 0.7 for a metal's p."}, "notes": ["Our DFT code projects the states on free atoms' orbitals, made orthogonal by Löwdin's method, and our own script averages over energy, so counts and shares are approximate.", "A shell's centre is the mean energy of the middle 80% of its filled states, over all its element's atoms, and its marks are the means around their 10% and 90% points. Its count includes its share of the bonds, so a formally empty shell has one too.", "Energies are from the Fermi level, and states are counted down to −12 eV, or −17 for La 5d and Hf 5d. A shell may have gaps between its marks, so its centre is a mean and needn't be a level. Weight in a distant band can pull a mark far out, and the centre too.", "Densities of states are of both spins, and are converged to about 5%, except beside narrow peaks and in dips. Those at the Fermi level are averaged over about 0.1 eV, so beside a steep edge they take in its tail.", "The rest of the states lies in shells that aren't named, such as most elements' outer s, or in no orbital, as between the atoms. Most metals' empty p shells aren't projected on, so their neighbours' counts and shares take in part of that weight.", "The d shell of La is wide enough to take in part of the neighbours' states, so its weight in the filled states and at the Fermi level can be too high.", "The f shell of La is empty in the free atom, so its count is mixed in from other states, and its weight in the filled states and at the Fermi level depends much on the projection.", "These states are calculated without spin–orbit coupling, which would split Hf 5d.", "The remaining notes are on the crystal's structure and ground state.", "r²SCAN puts the magnetic metals Cr, Fe and Co too low in energy beside many of their compounds, so one that has been made can seem unstable, most of all where that element is among its competing phases.", "r²SCAN can give a metal moments that are too large, or that the real one lacks, and can choose the wrong order."], "values": {"filled_shells": {"La 5d": {"electrons_per_atom": 2.8, "centre_eV": -2.94, "lower_mark_eV": -5.2, "upper_mark_eV": -0.7}, "La 4f": {"electrons_per_atom": 0.3, "centre_eV": -1.95, "lower_mark_eV": -3.9, "upper_mark_eV": -0.2}, "Hf 5d": {"electrons_per_atom": 3.1, "centre_eV": -2.81, "lower_mark_eV": -5.1, "upper_mark_eV": -0.7}, "Co 3d": {"electrons_per_atom": 7.8, "centre_eV": -2.61, "lower_mark_eV": -4.4, "upper_mark_eV": -0.9}}, "states_at_the_fermi_level_per_eV_per_atom": 0.94, "mean_states_per_eV_per_atom_in_ranges_from_the_fermi_level": {"−1.5 to 0 eV": 0.92, "−0.3 to 0 eV": 1.02, "0 to 0.3 eV": 1.09, "0 to 1.5 eV": 1.12}, "shares_at_the_fermi_level_percent": {"Co 3d": 74, "Hf 5d": 11, "La 5d": 4, "La 4f": 1, "the rest": 11}, "states_at_the_fermi_level_per_eV_per_atom_of_its_element": {"La 5d": 0.45, "La 4f": 0.1, "Hf 5d": 0.59, "Co 3d": 0.93}}, "structure": {"cell": {"a": 4.965, "c": 23.567}, "sites": [["La", "3a", 0, 0, 0], ["Hf", "6c", 0, 0, 0.1425], ["Co", "3b", 0, 0, 0.5], ["Co", "6c", 0, 0, 0.329], ["Co", "18h", 0.1658, 0.8342, 0.2469]], "relaxed_in": "r²SCAN", "starting_structure": "a calculated one from the Alexandria database"}, "ground_state": {"method": "r²SCAN", "program": "our DFT code", "energy_above_hull_meV_per_atom": 80, "magnetic_order": "ferromagnetic"}, "notes_on_the_results": {"notes": ["Within 1.5 eV of the Fermi level the density of states, per eV and atom and averaged over about 0.1 eV, is highest (1.45) at +0.95 eV. It stays above half of that from −0.68 to +1.18 eV. Within 1.5 eV of the Fermi level it is lowest (0.68) at −0.80 eV."]}, "run_times": {"this_property": ["Our DFT code, r²SCAN single point with density of states (12 atoms, 9×9×9 k-mesh, 16×16×16 k-mesh for the density of states, spin-polarised): 2.3 min on 16 vCPUs (AMD EPYC)."]}}